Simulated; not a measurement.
{"formula": "RbNaZn2P2", "space_group": "P-3m1", "property": "orbital make-up of the electronic states", "method": {"name": "r²SCAN, with Löwdin's projections of the states", "program": "our DFT code", "known_error": "In our tests on 61 crystals, our DFT code and VASP agreed within 0.05 eV on a centre and 1 point on a share nine times in ten, but another choice of orbitals often changes a share by 10 to 60% of itself, and typically moves a centre by 0.1 eV, or by 0.3 for an early metal's d and 0.7 for a metal's p."}, "notes": ["Our DFT code projects the states on free atoms' orbitals, made orthogonal by Löwdin's method, and our own script averages over energy, so counts and shares are approximate.", "A shell's centre is the mean energy of the middle 80% of its filled states, over all its element's atoms, and its marks are the means around their 10% and 90% points. Its count includes its share of the bonds, so a formally empty shell has one too.", "In our tests against measurement (in arXiv:1505.05245 and arXiv:2007.11150), r²SCAN put the d states of Zn and Cd 1.6 to 3.2 eV too high.", "Energies are from the valence-band top, and states are counted down to −17 eV. A shell may have gaps between its marks, so its centre is a mean and needn't be a level. Weight in a distant band can pull a mark far out, and the centre too.", "The shares of the highest filled and the lowest empty state are means over any states that are degenerate with them. Those within 0.3 eV can differ, since a flatter band nearby can outweigh that state.", "These states are calculated without spin–orbit coupling, which would split Rb 4p.", "The remaining notes are on the crystal's structure and ground state.", "The gap in r²SCAN is typically 20 to 30% too narrow, by our tests."], "caution": "Some of these results are doubtful; see the notes after them.", "structure": {"cell": {"a": 4.046, "c": 9.678}, "sites": [["Rb", "1a", 0, 0, 0], ["Na", "1b", 0, 0, 0.5], ["Zn", "2d", "1/3", "2/3", 0.2854], ["P", "2d", "1/3", "2/3", 0.7206]], "relaxed_in": "r²SCAN", "starting_structure": "a calculated one from the Open Quantum Materials Database"}, "values": {"filled_shells": {"Rb 4p": {"electrons_per_atom": 6.0, "centre_eV": -12.14, "lower_mark_eV": -12.5, "upper_mark_eV": -11.8}, "Zn 3d": {"electrons_per_atom": 10.0, "centre_eV": -7.14, "lower_mark_eV": -7.3, "upper_mark_eV": -6.8}, "P 3p": {"electrons_per_atom": 4.8, "centre_eV": -2.22, "lower_mark_eV": -5.3, "upper_mark_eV": -0.8}}, "shares_within_0.3_eV_of_the_valence_band_top_percent": {"P 3p": 86, "Zn 3d": 6, "the rest": 8}, "shares_within_0.3_eV_of_the_conduction_band_bottom_percent": {"P 3p": 3, "the rest": 97}, "shares_of_the_highest_filled_state_percent": {"P 3p": 87, "Zn 3d": 6, "the rest": 7}, "shares_of_the_lowest_empty_state_percent": {"Zn 3d": 1, "the rest": 99}}, "ground_state": {"method": "r²SCAN", "program": "our DFT code", "energy_above_hull_meV_per_atom": 0, "magnetic_order": "none"}, "notes_on_the_results": {"notes": ["The highest energy at which Rb 4p holds most of the states is −11.87 eV, and the next band begins 0.60 eV above that.", "The rest of the states lies in shells that aren't named, such as most elements' outer s, or in no orbital, as between the atoms. At the conduction-band bottom it is so large that the named shells are a poor description. Most metals' empty p shells aren't projected on, so their neighbours' counts and shares take in part of that weight."]}, "run_times": {"this_property": ["Our DFT code, r²SCAN single point with density of states (6 atoms, 147 k-points, 1,536-point k-mesh for the density of states): 35 s on 4 vCPUs (Intel Xeon)."]}}